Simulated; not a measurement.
{"formula": "CeYAsO2", "space_group": "I4mm", "property": "band gap", "method": {"name": "HSE06, without phonons or spin–orbit coupling, but for the values that name the coupling", "program": "dft", "known_error": "In our three tests on gaps that end in an empty f level, HSE06 without spin–orbit coupling lay 0 to 1.1 eV above the measured optical gap."}, "notes": ["The change that spin–orbit coupling makes to the gap is from HSE06 made self-consistent with it.", "Coordinates of k are in the reciprocal axes of the conventional cell."], "structure": {"cell": {"a": 3.824, "c": 12.193}, "sites": [["Ce", "2a", 0, 0, 0], ["Y", "2a", 0, 0, 0.3023], ["As", "2a", 0, 0, 0.6466], ["O", "4b", 0, 0.5, 0.3991]], "relaxed_in": "r²SCAN", "starting_structure": "a calculated one from the Alexandria database"}, "values": {"band_gap_eV": 0.58, "gap_type": "direct", "valence_top_at": "Γ", "conduction_bottom_at": "Γ", "least_direct_gap_eV": 0.58, "band_gap_with_spin_orbit_eV": 0.38, "gap_type_with_spin_orbit": "indirect, but nearly direct", "valence_top_with_spin_orbit_at": "near k = (0.01, 0, 0)", "conduction_bottom_with_spin_orbit_at": "near k = (0.05, 0.02, 0.11)", "least_direct_gap_with_spin_orbit_eV": 0.39}, "ground_state": {"method": "r²SCAN", "program": "dft", "energy_above_hull_meV_per_atom": 55, "band_gap_eV": 0.31, "magnetic_order": "none"}, "notes_on_the_results": {"notes": ["The conduction bands are as low at the zone-boundary point k = (0, 0, 1), to within 0.01 eV."]}, "run_times": {"this_property": ["HSE06 single point with band energies (5 atoms, 147 k-points, bands at 5 k-points): 82 s on 16 vCPUs (Intel Xeon).", "HSE06 single point (5 atoms, 147 k-points): 38 s on 16 vCPUs (Intel Xeon).", "r²SCAN+SOC single point with band energies (5 atoms, 147 k-points, with a search for the band edges over many further k-points): 5 s on 16 vCPUs (AMD EPYC).", "HSE06+SOC single point with band energies, 4 runs (5 atoms, 147 k-points): from 3.9 min (bands at 3 k-points) to 11 min (bands at 14 k-points) on 16 vCPUs (Intel Xeon), summing to 36 min.", "Together these used 10 vCPU-hours."]}}